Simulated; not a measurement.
{"formula": "Ag2CdSiSe2S2", "space_group": "Fmm2", "property": "relaxed structure and formation energy", "method": {"name": "r²SCAN", "program": "dft", "known_error": "On compounds other than oxides and halides in our tests, it missed measured formation enthalpies by 0.06 eV per atom and volumes by 1.6% on average. Its competing phases and elements may have used any of our builds. Put on one zero, their energies agreed within 0.13 meV per atom in nine of ten, but about one magnetic run in fifty ended in another state."}, "notes": ["A learned potential took the relaxation's first steps, and DFT finished it. No distortion of lower symmetry was looked for, except any that an order of spins or orbitals brings, so the crystal may be unstable against one.", "The hull is built from a list of measured and predicted phases of these elements, in the same method. Most of those were relaxed by a learned potential and then loosely by DFT, which in a few left the potential's cell as it was.", "In our tests the cohesive energies of 22 transition metals missed by 0.4 eV per atom on average, and a compound carries its elements' errors in proportion.", "The formation energy is relative to fcc Ag, hcp Cd, diamond Si, trigonal Se and orthorhombic S₈.", "Our list of phases has no other structure of this formula, so none was compared.", "r²SCAN puts Cu's and Ag's filled d levels too high, so such a compound's gap is typically 0.6 to 1.1 eV too narrow, and can close."], "structure": {"cell": {"a": 7.944, "b": 8.165, "c": 11.811}, "sites": [["Ag", "8b", 0.25, 0.25, 0], ["Cd", "4a", 0, 0, 0.2357], ["Si", "4a", 0, 0, 0.7329], ["Se", "8c", 0, 0.2212, 0.8516], ["S", "8d", 0.2168, 0, 0.6246]], "relaxed_in": "r²SCAN", "before_relaxation": {"source": "a calculated one from the Open Quantum Materials Database", "space_group": "Fmm2", "cell": {"a": 8.063, "b": 8.239, "c": 11.8}, "sites": [["Ag", "8b", 0.25, 0.25, 0], ["Cd", "4a", 0, 0, 0.2359], ["Si", "4a", 0, 0, 0.7332], ["Se", "8c", 0, 0.2211, 0.8531], ["S", "8d", 0.2157, 0, 0.6246]]}}, "values": {"formation_energy_eV_per_atom": -0.495, "energy_above_hull_meV_per_atom": 38, "cohesive_energy_eV_per_atom": 3.3, "band_gap_eV": 0.95, "gap_is_direct": false, "least_direct_gap_eV": 1.13, "density_g_per_cm3": 5.01, "volume_Å3_per_atom": 23.94, "magnetic_order": "none", "dimensions_of_bonding": 3, "is_polar": true, "nearest_neighbours_Å": {"Si–S": 2.15, "Si–Se": 2.29, "Ag–S": 2.53, "Cd–S": 2.6}, "neighbours": {"Ag": "2 S at 2.53 Å and 2 Se at 2.66 Å [AgS₂Se₂ tetrahedron, angles 98 to 113°]", "Cd": "2 S at 2.60 Å and 2 Se at 2.66 Å [CdS₂Se₂ tetrahedron, angles 105 to 120°]", "Si": "2 S at 2.15 Å and 2 Se at 2.29 Å [SiS₂Se₂ tetrahedron, angles 104 to 111°]", "Se": "1 Si at 2.29 Å, 1 Cd at 2.66 Å and 2 Ag at 2.66 Å", "S": "1 Si at 2.15 Å, 2 Ag at 2.53 Å and 1 Cd at 2.60 Å"}, "shortest_distances_of_other_pairs_Å": {"Ag–Si": 3.96, "Ag–Ag": 3.97, "Cd–Si": 3.97, "Ag–Cd": 3.98}, "lowest_mixture_of_other_formulas": [{"formula": "Ag8SiSe6", "space_group": "Pmn2_1", "share_of_atoms": 0.375, "formation_energy_eV_per_atom": -0.249, "structure_is_from": "Alexandria"}, {"formula": "SiS2", "space_group": "Ibam", "share_of_atoms": 0.225, "formation_energy_eV_per_atom": -0.759, "structure_is_from": "the Materials Project"}, {"formula": "CdSe", "space_group": "P6_3mc", "share_of_atoms": 0.2, "formation_energy_eV_per_atom": -0.765, "structure_is_from": "the Materials Project"}, {"formula": "Ag2CdSiS4", "space_group": "Pmn2_1", "share_of_atoms": 0.2, "formation_energy_eV_per_atom": -0.576, "structure_is_by_analogy": true}], "energy_above_that_mixture_meV_per_atom": 38}, "notes_on_the_results": {"notes": ["Through its 2 Se and 2 S, Ag shares corners with 4 Ag (Ag–Se/S–Ag 97 to 108°), 4 Cd and 4 Si. Through its 2 Se and 2 S, Cd shares corners with 8 Ag and 4 Si. Through its 2 Se and 2 S, Si shares corners with 8 Ag and 4 Cd.", "No moments survive from a start with parallel spins.", "The band gap is indirect, from the zone-boundary point k = (1, 0, 0) to Γ. The least direct gap lies at Γ. Here k is in the reciprocal axes of the conventional cell."]}, "run_times": {"relaxation_and_ground_state": ["The learned potential PET-MAD, first guess at the structure, which DFT may not use (8 atoms): 12 s on 4 vCPUs (Intel Xeon).", "r²SCAN single point, 3 runs (8 atoms): from 16 s (4×4×4 k-mesh, spin-polarised) to 20 s (256 k-points) on 4 vCPUs (AMD EPYC), summing to 53 s.", "r²SCAN relaxation (8 atoms, 96 k-points, 6 steps): 25 s on 4 vCPUs (AMD EPYC).", "r²SCAN single point with band energies, 2 runs (8 atoms, 128 k-points): 14 s (bands at 8 k-points) and 27 s (bands at 111 k-points) on 4 vCPUs (AMD EPYC).", "Together these used 8.7 vCPU-minutes."]}}